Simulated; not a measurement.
{"formula": "Ba2Ca2Au3", "space_group": "C2/m", "property": "relaxed structure and formation energy", "method": {"name": "r²SCAN", "program": "dft", "known_error": "On alloys and other crystals with few anions or none in our tests, it missed measured formation enthalpies by 0.05 eV per atom and volumes by 1.5% on average. Its competing phases and elements may have used any of our builds. Put on one zero, their energies agreed within 0.13 meV per atom in nine of ten, but about one magnetic run in fifty ended in another state."}, "notes": ["The values with spin–orbit coupling rest on a further run, with no atom moved. All the others leave it out.", "The hull is built from a list of measured and predicted phases of these elements, in the same method. Most of those were relaxed by a learned potential and then loosely by DFT, which in a few left the potential's cell as it was.", "In our tests the cohesive energies of 22 transition metals missed by 0.4 eV per atom on average, and a compound carries its elements' errors in proportion.", "The states at the Fermi level are averaged over about 0.1 eV.", "A label such as Ba1 counts that element's sites, in the structure's order.", "The formation energy is relative to bcc Ba, fcc Ca and fcc Au.", "Our list of phases has no other structure of this formula, so none was compared."], "values": {"formation_energy_eV_per_atom": -0.672, "energy_above_hull_meV_per_atom": 79, "cohesive_energy_eV_per_atom": 3.32, "band_gap_eV": 0.0, "states_at_fermi_level_per_eV_per_atom": 0.58, "unenhanced_sommerfeld_coefficient_mJ_per_K2_per_mol_of_atoms": 1.36, "density_g_per_cm3": 6.63, "volume_Å3_per_atom": 33.84, "magnetic_order": "none", "formation_energy_with_spin_orbit_eV_per_atom": -0.674, "band_gap_with_spin_orbit_eV": 0.0, "states_at_fermi_level_with_spin_orbit_per_eV_per_atom": 0.58, "dimensions_of_bonding": 3, "is_polar": false, "nearest_neighbours_Å": {"Au–Au": 2.82, "Ca–Au": 2.93, "Ba–Au": 3.36}, "neighbours": {"Ba1": "7 Au at 3.40 to 3.62 Å, 3 Ca (1 at 4.14 and 2 at 4.15 Å) and 1 Ba at 4.14 Å", "Ba2": "6 Au at 3.36 to 3.63 Å, 5 Ca (2 at 3.84, 2 at 3.92 and 1 at 4.06 Å) and 1 Ba at 4.14 Å", "Ca1": "4 Au (2 at 2.97, 1 at 3.00 and 1 at 3.10 Å), 3 Ca (1 at 3.56 and 2 at 3.58 Å) and 2 Ba at 3.92 Å", "Ca2": "4 Au (2 at 2.93 and 2 at 2.99 Å), 2 Ca at 3.58 Å and 2 Ba at 3.84 Å", "Au1": "4 Ca (2 at 2.93, 1 at 3.00 and 1 at 3.10 Å) and 3 Ba (2 at 3.36 and 1 at 3.52 Å)", "Au2": "3 Ca (2 at 2.97 and 1 at 2.99 Å) and 4 Ba (1 at 3.40, 2 at 3.52 and 1 at 3.63 Å)", "Au3": "1 Au at 2.82 Å, 1 Ca at 2.99 Å and 6 Ba (2 at 3.47, 2 at 3.57 and 2 at 3.62 Å)"}, "lowest_mixture_of_other_formulas": [{"formula": "Ba2Ca3Au4", "space_group": "P2_1/c", "share_of_atoms": 0.857, "formation_energy_eV_per_atom": -0.783, "structure_is_from": "Alexandria"}, {"formula": "Ba2Au", "space_group": "Fd-3m", "share_of_atoms": 0.143, "formation_energy_eV_per_atom": -0.562, "structure_is_from": "Alexandria"}], "energy_above_that_mixture_meV_per_atom": 79}, "structure": {"cell": {"a": 17.655, "b": 4.722, "c": 14.101, "beta": 126.3}, "sites": [["Ba", "4i", 0.1143, 0, 0.4683], ["Ba", "4i", 0.2275, 0, 0.8229], ["Ca", "4i", 0.0859, 0, 0.1553], ["Ca", "4i", 0.4415, 0, 0.1723], ["Au", "4i", 0.1307, 0, 0.9807], ["Au", "4i", 0.3491, 0, 0.6865], ["Au", "4i", 0.4315, 0, 0.3769]], "relaxed_in": "r²SCAN", "before_relaxation": {"source": "a calculated one from the Alexandria database", "space_group": "C2/m", "cell": {"a": 17.806, "b": 4.763, "c": 14.207, "beta": 126.13}, "sites": [["Ba", "4i", 0.1123, 0, 0.4675], ["Ba", "4i", 0.2278, 0, 0.8255], ["Ca", "4i", 0.0874, 0, 0.1566], ["Ca", "4i", 0.444, 0, 0.1749], ["Au", "4i", 0.1277, 0, 0.9784], ["Au", "4i", 0.3474, 0, 0.6855], ["Au", "4i", 0.4302, 0, 0.376]]}}, "notes_on_the_results": {"notes": ["DFT reaches this structure both by itself and after a learned potential has taken the relaxation's first steps. No distortion of lower symmetry was looked for, except any that an order of spins or orbitals brings, so the crystal may be unstable against one.", "No lower state came from starting with parallel spins."]}, "run_times": {"relaxation_and_ground_state": ["The learned potential PET-MAD, first guess at the structure, which DFT may not use (14 atoms): 13 s on 4 vCPUs (AMD EPYC).", "r²SCAN single point, 3 runs (14 atoms): from 26 s (80 k-points, light settings) to 36 s (20 k-points, spin-polarised) on 4 vCPUs (Intel Xeon), summing to 98 s.", "r²SCAN single point, 3 runs (14 atoms): from 19 s (80 k-points, spin-polarised, light settings) to 45 s (225 k-points) on 16 vCPUs (Intel Xeon), summing to 89 s.", "r²SCAN relaxation, 3 runs (14 atoms): from 17 s (36 k-points, 4 steps) to 83 s (108 k-points, 9 steps) on 16 vCPUs (Intel Xeon), summing to 2.0 min.", "r²SCAN single point with band energies (14 atoms, 108 k-points, bands at 156 k-points): 29 s on 16 vCPUs (Intel Xeon).", "r²SCAN single point with density of states (14 atoms, 48 k-points, 384-point k-mesh for the density of states): 37 s on 16 vCPUs (Intel Xeon).", "r²SCAN+SOC single point with density of states (14 atoms, 48 k-points, 384-point k-mesh for the density of states): 95 s on 16 vCPUs (Intel Xeon).", "Together these used 1.8 vCPU-hours."]}}